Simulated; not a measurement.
{"formula": "MgTe", "space_group": "F-43m", "property": "surface energy and band edges", "of": {"face": "(1 1 0)", "termination": "MgTe, with MgTe at 2.28 Å beneath it as cut"}, "method": {"name": "r²SCAN+rVV10 on a slab, with HSE06 for the band edges that are marked so", "program": "dft", "known_error": "In our tests on ten faces, ionisation energies were on average 0.4 eV off in HSE06 and 0.8 in r²SCAN, and up to 1.1 and 1.7 too low (MgO), and seven faces' affinities 0.3 and 0.4 eV off on average, and up to 0.9 and 1.2; the surface energy is untested."}, "notes": ["The cut breaks 6.8 Mg–Te (2.79 Å) bonds per nm², for the two new faces together.", "The slab is bare and stoichiometric. A learned potential (PET-OMat) chose its cut and starting positions, from which r²SCAN+rVV10 relaxed it, with its middle held. A reconstruction may have been missed.", "The remaining notes are on the crystal's structure and ground state.", "The gap in r²SCAN+rVV10 is typically 20 to 30% too narrow, by our tests.", "With spin–orbit coupling a gap in r²SCAN+rVV10 is usually too narrow, so it needn't be nearer the real one than the gap without."], "values": {"surface_energy_J_per_m2": 0.47, "ionisation_energy_eV": 6.13, "electron_affinity_eV": 3.03, "ionisation_energy_hse06_eV": 6.37, "electron_affinity_hse06_eV": 3.03, "gap_at_face_eV": 3.1, "tensile_surface_stress_averaged_over_directions_N_per_m": 0.2, "outer_atoms_move_out_from_slab_middle_A": {"Te": 0.18, "Mg": -0.53}}, "structure": {"cell": {"a": 6.441}, "sites": [["Mg", "4a", 0, 0, 0], ["Te", "4c", 0.25, 0.25, 0.25]], "relaxed_in": "r²SCAN+rVV10", "starting_structure": "a calculated one from the Open Quantum Materials Database", "slab": {"atoms": 20, "thickness_A": 22.8, "surface_cell": {"a": 4.55, "b": 6.44, "gamma": 90.0}}}, "ground_state": {"method": "r²SCAN+rVV10", "program": "dft", "energy_above_hull_meV_per_atom": 0, "magnetic_order": "none"}, "notes_on_the_results": {"notes": ["The values leave out spin–orbit coupling, which takes the crystal's gap from 3.10 to 2.84 eV, and can move both band edges."]}, "run_times": {"this_property": ["The learned potential PET-OMat, first guess at the structure, which DFT may not use (2 atoms): 10 s on 4 vCPUs (AMD EPYC).", "The learned potential PET-OMat, screening and relaxations of candidate slabs, 4 runs (at most 128 atoms): from 26 s (1 face) to 65 s (7 faces) on 16 vCPUs (AMD EPYC), summing to 3.1 min.", "r²SCAN+rVV10 relaxation in a fixed cell, 10 runs (cell with vacuum): from 11 s (14 atoms, 12 k-points, 4 steps) to 2.0 min (44 atoms, 6 k-points, 10 steps) on 16 vCPUs (AMD EPYC), summing to 9.2 min.", "r²SCAN+rVV10 single point, 10 runs: from 6 s (4 atoms, 128 k-points) to 41 s (20 atoms, 16 k-points, cell with vacuum) on 4 vCPUs, summing to 3.0 min.", "r²SCAN+rVV10 single point, 18 runs: from 15 s (2 atoms, 3,168 k-points) to 3.3 min (60 atoms, 35 k-points, cell with vacuum) on 16 vCPUs (AMD EPYC), summing to 17 min.", "r²SCAN+rVV10 single point with band energies, 5 runs (cell with vacuum): from 28 s (20 atoms, 20 k-points, bands at 22 k-points) to 2.7 min (60 atoms, 8 k-points, bands at 14 k-points) on 16 vCPUs (AMD EPYC), summing to 8.0 min.", "r²SCAN+rVV10 single point with band energies, 2 runs (2 atoms, bands at 1 k-point): 4 s (4×4×4 k-mesh) and 4 s (5×5×5 k-mesh) on 4 vCPUs (AMD EPYC).", "HSE06 single point (2 atoms, 4×4×4 k-mesh): 4 s on 16 vCPUs (AMD EPYC).", "HSE06 single point, 4 runs (cell with vacuum): from 70 s (14 atoms, 6 k-points) to 8.4 min (44 atoms, 2 k-points) on 16 vCPUs (AMD EPYC), summing to 21 min.", "HSE06 single point (44 atoms, 2 k-points, cell with vacuum): 8.1 min on 32 vCPUs (AMD EPYC).", "Together these used 20 vCPU-hours.", "These runs were for 6 cuts of its faces together."]}}